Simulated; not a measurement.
{"formula": "SrAl2O(BO3)2", "space_group": "R32", "property": "band gap", "method": {"name": "HSE06, without phonons or spin–orbit coupling, but for the values that name the coupling", "program": "dft"}, "notes": ["Coordinates of k are in the reciprocal axes of the conventional cell."], "structure": {"cell": {"a": 4.903, "c": 24.115}, "sites": [["Sr", "3a", 0, 0, 0], ["Al", "6c", 0, 0, 0.4304], ["B", "6c", 0, 0, 0.2651], ["O", "3b", 0, 0, 0.5], ["O", "18f", 0.0293, 0.4211, 0.9342]], "relaxed_in": "r²SCAN", "starting_structure": "a calculated one from the Open Quantum Materials Database"}, "values": {"band_gap_eV": 6.39, "gap_type": "indirect, but nearly direct", "valence_top_at": "zone-boundary point k = (0.5, 0, 0.5)", "conduction_bottom_at": "Γ", "least_direct_gap_eV": 6.42, "least_direct_gap_at": "Γ", "band_gap_with_spin_orbit_eV": 6.39}, "ground_state": {"method": "r²SCAN", "program": "dft", "energy_above_hull_meV_per_atom": 23, "band_gap_eV": 5.28, "magnetic_order": "none"}, "notes_on_the_results": {"notes": ["Spin–orbit coupling doesn't change the gap in r²SCAN on this structure, and so is taken not to change HSE06's."], "on_the_method": {"known_error": "In our tests on 19 crystals other than halides to which it gave over 6 eV, HSE06 missed the measured gap, mostly an edge of absorption, by 0.65 eV on average, and was usually too narrow."}}, "run_times": {"this_property": ["HSE06 single point (12 atoms, 32 k-points): 6 s on 16 vCPUs (AMD EPYC).", "r²SCAN+SOC single point with band energies (12 atoms, 64 k-points, with a search for the band edges over many further k-points): 17 s on 16 vCPUs (AMD EPYC).", "Together these used 6.1 vCPU-minutes.", "Of these, the runs added for a study of the band edges with spin–orbit coupling (methods run: r²SCAN+SOC) used 4.5 vCPU-minutes.", "A calculation may also rest on runs that weren't added for it."]}}